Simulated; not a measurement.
{"formula": "Hf5TiFe4", "space_group": "P4/mmm", "property": "plasma frequency and Fermi velocity", "method": {"name": "r²SCAN", "program": "The DFT code and BoltzTraP2 26.3.1", "known_error": "In our tests on 28 metals, its plasma frequencies missed the measured ones by 13% in the median and were mostly too high, most of all in the magnets Fe and FeSn, at 1.7 and 2.6 times the measured."}, "notes": ["BoltzTraP2 interpolated the bands from 432 irreducible k-points. The sums over the Fermi surface are at 300 K, without spin–orbit coupling. The plasma frequency is Drude's, unscreened. All electrons are taken to have one mean free path λ, which isn't calculated. Correlations that make electrons heavier are left out.", "These are the figures of the magnetic order that is given, and can change much with that order.", "The remaining notes are on the crystal's structure and ground state.", "r²SCAN puts the magnetic metals Cr, Fe and Co too low in energy beside many of their compounds, so one that has been made can seem unstable, most of all where that element is among its competing phases.", "r²SCAN can give a metal moments that are too large, or that the real one lacks, and can choose the wrong order."], "structure": {"cell": {"a": 3.163, "c": 16.384}, "sites": [["Hf", "1a", 0, 0, 0], ["Hf", "2g", 0, 0, 0.189], ["Hf", "2g", 0, 0, 0.3778], ["Ti", "1d", 0.5, 0.5, 0.5], ["Fe", "2h", 0.5, 0.5, 0.095], ["Fe", "2h", 0.5, 0.5, 0.2855]], "relaxed_in": "r²SCAN", "starting_structure": "a calculated one from the Alexandria database"}, "values": {"plasma_frequency_eV": 2.82, "rms_fermi_velocity_1e5_m_per_s": 3.63, "resistivity_times_mean_free_path_1e-16_ohm_m2": 24.8, "lowest_plasma_frequency_eV": 1.45, "highest_plasma_frequency_eV": 3.3, "resistivity_times_mean_free_path_along_best_axis_1e-16_ohm_m2": 18.4, "resistivity_times_mean_free_path_along_worst_axis_1e-16_ohm_m2": 79.8, "spin_polarisation_of_current_percent": 1}, "ground_state": {"method": "r²SCAN", "program": "dft", "energy_above_hull_meV_per_atom": 78, "magnetic_order": "ferrimagnetic"}, "notes_on_the_results": {"notes": ["The plasma frequency is 3.30 eV in the ab plane and 1.45 along c, with a root mean square of 2.82.", "The resistivity times λ is 18.4 × 10⁻¹⁶ Ω m² in the ab plane and 79.8 along c, with a harmonic mean of 24.8.", "The mean plasma frequency is 2.01 eV for the majority spin and 1.98 eV for the minority spin, which add in squares. In these sums the two spins have 0.17 and 0.20 states per eV and atom, with root-mean-square velocities of 3.80 and 3.47 × 10⁵ m/s. With one relaxation time, the current's spin polarisation is 1%, in favour of the majority spin."]}, "run_times": {"this_property": ["r²SCAN single point with band energies, 2 runs (20 atoms, 256 k-points, spin-polarised): 5.4 min (bands at 40 k-points) and 7.0 min (bands at 84 k-points) on 4 vCPUs (Intel Xeon).", "r²SCAN single point with band energies, 6 runs (20 atoms, 256 k-points, spin-polarised): from 1.9 min (bands at 216 k-points) to 15 min (bands at 320 k-points) on 16 vCPUs (Intel Xeon), summing to 39 min.", "BoltzTraP2, band interpolation and Boltzmann transport, 4 runs (20 atoms): from 5 s (31 bands, 84 irreducible k-points) to 13 s (32 bands, 432 irreducible k-points) on 4 vCPUs, summing to 34 s.", "Together these used 11 vCPU-hours."]}}